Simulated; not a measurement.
{"formula": "CsAgGa2I8", "space_group": "P-3", "property": "orbital make-up of the electronic states", "method": {"name": "r²SCAN+rVV10, with Löwdin's projections of the states", "program": "our DFT code", "known_error": "In our tests on 61 crystals, our DFT code and VASP agreed within 0.05 eV on a centre and 1 point on a share nine times in ten, but another choice of orbitals often changes a share by 10 to 60% of itself, and typically moves a centre by 0.1 eV, or by 0.3 for an early metal's d and 0.7 for a metal's p."}, "notes": ["Our DFT code projects the states on free atoms' orbitals, made orthogonal by Löwdin's method, and our own script averages over energy, so counts and shares are approximate.", "A shell's centre is the mean energy of the middle 80% of its filled states, over all its element's atoms, and its marks are the means around their 10% and 90% points. Its count includes its share of the bonds, so a formally empty shell has one too.", "Energies are from the valence-band top, and states are counted down to −12 eV, or −17 for Cs 5p, Ga 4s, Ga 4p and I 5p. A shell may have gaps between its marks, so its centre is a mean and needn't be a level. Weight in a distant band can pull a mark far out, and the centre too.", "The shares of the highest filled and the lowest empty state are means over any states that are degenerate with them. Those within 0.3 eV can differ, since a flatter band nearby can outweigh that state.", "The rest of the states lies in shells that aren't named, such as most elements' outer s, or in no orbital, as between the atoms. Most metals' empty p shells aren't projected on, so their neighbours' counts and shares take in part of that weight.", "The empty d shell of Cs isn't projected on, so the other atoms' shares take in part of that weight.", "These states are calculated without spin–orbit coupling, which would split Cs 5p and I 5p.", "The remaining notes are on the crystal's structure and ground state.", "r²SCAN+rVV10 puts Cu's and Ag's filled d levels too high, so such a compound's gap is typically 1 to 2 eV too narrow, and can close.", "With spin–orbit coupling a gap in r²SCAN+rVV10 is usually too narrow, so it needn't be nearer the real one than the gap without."], "structure": {"cell": {"a": 7.258, "c": 10.356}, "sites": [["Cs", "1a", 0, 0, 0], ["Ag", "1b", 0, 0, 0.5], ["Ga", "2d", "1/3", "2/3", 0.2504], ["I", "2d", "1/3", "2/3", 0.0037], ["I", "6g", -0.006, 0.332, 0.3271]], "relaxed_in": "r²SCAN+rVV10", "starting_structure": "a calculated one from the Alexandria database"}, "values": {"filled_shells": {"Cs 5p": {"electrons_per_atom": 6.0, "centre_eV": -7.64, "lower_mark_eV": -7.7, "upper_mark_eV": -7.6}, "Ag 4d": {"electrons_per_atom": 9.9, "centre_eV": -2.69, "lower_mark_eV": -3.5, "upper_mark_eV": -1.1}, "Ga 4s": {"electrons_per_atom": 1.1, "centre_eV": -7.08, "lower_mark_eV": -12.6, "upper_mark_eV": -5.2}, "Ga 4p": {"electrons_per_atom": 1.8, "centre_eV": null, "lower_mark_eV": null, "upper_mark_eV": -1.8}, "I 5p": {"electrons_per_atom": 5.3, "centre_eV": -1.7, "lower_mark_eV": -3.8, "upper_mark_eV": -0.5}}, "shares_within_0.3_eV_of_the_valence_band_top_percent": {"I 5p": 81, "Ag 4d": 17, "Ga 4p": 1, "the rest": 1}, "shares_within_0.3_eV_of_the_conduction_band_bottom_percent": {"I 5p": 40, "Ga 4s": 33, "the rest": 27}, "shares_of_the_highest_filled_state_percent": {"I 5p": 82, "Ag 4d": 17, "the rest": 1}, "shares_of_the_lowest_empty_state_percent": {"I 5p": 34, "Ga 4s": 31, "the rest": 36}}, "ground_state": {"method": "r²SCAN+rVV10", "program": "our DFT code", "energy_above_hull_meV_per_atom": 2, "magnetic_order": "none"}, "notes_on_the_results": {"notes": ["Part of Ga 4p lies far down, among the s bands, which pull its lower mark down to −12.0 eV, and can pull its centre too, which comes out at −5.33 eV, so neither is given as a value.", "The highest energy at which Cs 5p holds most of the states is −7.57 eV, and the next band begins 1.60 eV above that."]}, "run_times": {"this_property": ["Our DFT code, r²SCAN+rVV10 single point with density of states (12 atoms, 48 k-points, 486-point k-mesh for the density of states): 49 s on 16 vCPUs (Intel Xeon)."]}}